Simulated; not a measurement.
{"material": "ScHCl", "space_group": "R-3m (166)", "method": "Plane-wave PAW DFT in our DFT code, on a perfect, fully ordered crystal, which may really be disordered, or stable only at another pressure or temperature. The main method, r²SCAN, relaxed it at 0 K within its space group, and searched its primitive cell for a lower electronic or magnetic state. Its Fermi surface is in r²SCAN, PBEsol, LAK (the meta-GGA of Lebeda, Aschebrock and Kümmel) and HSE06, all from that structure and any moments, with no further search. Spin–orbit coupling is left out unless it's named. The interpolated bands were cut into sheets at a row of energies, for a thermal mean at 295 K, and Chambers's formula was summed over the electrons' semiclassical orbits on them, without magnetic breakdown. Except in any section on phonons, the scattering isn't calculated. Every state is assumed to have either the same mean free path λ or the same relaxation time, whose size then cancels from the weak-field Hall coefficient. The Hall tensors for assumed scattering in r²SCAN, PBEsol, LAK and HSE06, at 295 and 0 K, and any bands' parts of them, come instead from further runs, in which our own code summed the weak-field limit of Chambers's formula over the sheets' triangles, with no orbits. Those sheets were cut at the usual accuracy.", "definitions": "The Hall tensor R is that of E = (R B) × J, and is negative for electrons. Its mean is a third of its trace. The Hall density is 1/|eR|, from that mean, and counts the carriers only for a single round pocket. ρλ is the resistivity times an equal path, and its mean is that of the mean conductivity. The Hall mobility is the size of the mean R over the mean resistivity, so in an anisotropic metal it mixes directions. It's left out where the anisotropy is extreme, or puts it above the mobility for every choice of axes. The ballistic conductance is per area of the named plane. x lies along a, y in the plane of a and b, and z at right angles to both.", "tests": "Our tests, as shares of a Hall tensor's largest component (or of 0.5e-10 m³/C, if that is more), for assumed scattering: in the main method, finer meshes and sheets moved about 4,000 metals' tensors at 0 K by a median 0.3%, about one in 100 by over 10%, and the worst by 56%. Our own sum over the triangles stands in for the orbits where the usual sheets failed, where ρλ differs over tenfold between directions, or where the tensors at 0 and 295 K lie very far apart. In PBEsol, VASP with BoltzTraP2 repeated 131 cells of up to 8 atoms within a median 2.5% for equal paths and 5% for equal times, though a tenth were over about 20% off, and the worst 73%. The finer settings moved the mean transverse magnetoresistance at 100 T nm by a median 0.3% of itself and up to 20%, where it's over 0.001%. HSE06's k-mesh is twice as coarse as the others', and neither it nor the phonons' meshes were tested.", "lab_check": "Our Hall coefficients missed their lab check, which was fixed beforehand for equal paths. In 15 nonmagnetic compounds at room temperature, two of them silicides and none an aluminide, the main method's differed from the measured ones by a median 59%, with one sign wrong, and 5 of 14 elements' signs were wrong too. For equal times the compounds' differed by 57%, with no sign wrong. With the phonons' own scattering they differed by 39%, with no sign wrong, in the 14 that gave a value. Most of the measurements are of films or were read off figures, and three doubtful ones were left out. Other studies of three of our worst misses, which we looked for only afterwards, differ from those used by up to tenfold and lie nearer to ours, so these figures may overstate our errors up to twofold.", "doubts": ["Dispersion may matter to its structure, and was left out, so any weakly bound layers or chains may lie too far apart.", "Some of these results are doubtful; see the notes after them."], "with_the_phonons'_scattering": "Its phonons weren't calculated, so its stability is unchecked too.", "Hall_coefficient_at_295_K_for_assumed_scattering_1e-10_m3_C": {"r²SCAN": {"equal_mean_free_paths": {"field along a": -85.1, "field along c": -22.3, "mean": -64.2}, "equal_relaxation_times": {"field along a": -36.6, "field along c": 32.8, "mean": -13.5}}, "PBEsol": {"equal_mean_free_paths": {"field along a": -59.3, "field along c": -18.8, "mean": -45.8}, "equal_relaxation_times": {"field along a": -31.9, "field along c": 20.1, "mean": -14.6}}, "LAK": {"equal_mean_free_paths": {"field along a": -107.0, "field along c": -24.3, "mean": -79.6}, "equal_relaxation_times": {"field along a": -40.7, "field along c": 43.5, "mean": -12.6}}, "HSE06": {"equal_mean_free_paths": {"field along a": -125.0, "field along c": -28.6, "mean": -92.9}, "equal_relaxation_times": {"field along a": -49.5, "field along c": 58.9, "mean": -13.4}}}, "its_mean_for_equal_paths": {"sign": "All 4 methods with a value have it negative, though they share that assumption.", "range_across_methods_1e-10_m3_C": 47.1, "as_percent_of_their_mean_size": 67.0}, "from_that_mean": {"r²SCAN": {"sign": "as of electrons", "Hall_density_1e22_per_cm3": 0.0973, "Hall_density_per_atom": 0.0155}, "PBEsol": {"sign": "as of electrons", "Hall_density_1e22_per_cm3": 0.136, "Hall_density_per_atom": 0.0217}, "LAK": {"sign": "as of electrons", "Hall_density_1e22_per_cm3": 0.0784, "Hall_density_per_atom": 0.0125}, "HSE06": {"sign": "as of electrons", "Hall_density_1e22_per_cm3": 0.0672, "Hall_density_per_atom": 0.0107}}, "by_band_in_r²SCAN_for_equal_paths": {"about": "The bands near the Fermi level, upwards in energy, but for those with next to no part. Two that a screw axis sticks together on a face of the zone count as one.", "bands": [{"percent_of_the_conductivity": 39.5, "part_of_the_mean_Hall_coefficient_1e-10_m3_C": 5.69}, {"percent_of_the_conductivity": 60.5, "part_of_the_mean_Hall_coefficient_1e-10_m3_C": -69.9}]}, "magnetoresistance": {"about": "The rise of the resistivity in a field, in % and to no finer than 0.001, for equal paths. It depends only on the field times the path. A mean is over fields and currents along x, y and z. These values have no lab check.", "transverse_mean": {"r²SCAN": {"100 T nm": 1.0, "1000 T nm": 60.0}, "PBEsol": {"100 T nm": 0.83, "1000 T nm": 52.0}, "LAK": {"100 T nm": 1.1, "1000 T nm": 62.0}, "HSE06": {"100 T nm": 1.2, "1000 T nm": 72.0}}, "longitudinal_mean": {"r²SCAN": {"100 T nm": 0.21, "1000 T nm": 1.5}, "PBEsol": {"100 T nm": 0.2, "1000 T nm": 1.8}, "LAK": {"100 T nm": 0.22, "1000 T nm": 1.4}, "HSE06": {"100 T nm": 0.19, "1000 T nm": 1.4}}, "in_r²SCAN_at_100_T_nm": {"field along x": {"current along x": 0.009, "current along y": 0.025, "current along z": 1.5}, "field along y": {"current along x": 0.025, "current along y": 0.009, "current along z": 1.5}, "field along z": {"current along x": 1.5, "current along y": 1.5, "current along z": 0.61}}}, "Fermi_surface": {"r²SCAN": {"rho_lambda_1e-16_ohm_m2": {"along a": 49.5, "along c": 9570.0, "mean": 74.1}, "mean_speed_1e5_m_s": 2.55, "ballistic_conductance_1e15_S_m2": {"(0001)": 0.00696, "(10-10)": 0.129, "(11-20)": 0.129, "(10-11)": 0.128}}, "PBEsol": {"rho_lambda_1e-16_ohm_m2": {"along a": 42.0, "along c": 7560.0, "mean": 62.8}, "mean_speed_1e5_m_s": 2.58, "ballistic_conductance_1e15_S_m2": {"(0001)": 0.00884, "(10-10)": 0.152, "(11-20)": 0.152, "(10-11)": 0.151}}, "LAK": {"rho_lambda_1e-16_ohm_m2": {"along a": 55.3, "along c": 7630.0, "mean": 82.7}, "mean_speed_1e5_m_s": 2.54, "ballistic_conductance_1e15_S_m2": {"(0001)": 0.00711, "(10-10)": 0.115, "(11-20)": 0.115, "(10-11)": 0.114}}, "HSE06": {"rho_lambda_1e-16_ohm_m2": {"along a": 63.1, "along c": 5350.0, "mean": 94.1}, "mean_speed_1e5_m_s": 2.82, "ballistic_conductance_1e15_S_m2": {"(0001)": 0.00778, "(10-10)": 0.101, "(11-20)": 0.101, "(10-11)": 0.101}}}, "at_0_K": {"Hall_coefficient_1e-10_m3_C": {"r²SCAN": {"equal_mean_free_paths": {"field along a": -36.5, "field along c": -26.1, "mean": -33.0}, "equal_relaxation_times": {"field along a": -38.0, "field along c": 33.0, "mean": -14.3}}, "PBEsol": {"equal_mean_free_paths": {"field along a": -27.8, "field along c": -19.9, "mean": -25.2}, "equal_relaxation_times": {"field along a": -32.7, "field along c": 19.9, "mean": -15.1}}, "LAK": {"equal_mean_free_paths": {"field along a": -43.6, "field along c": -31.1, "mean": -39.4}, "equal_relaxation_times": {"field along a": -42.2, "field along c": 44.3, "mean": -13.4}}, "HSE06": {"equal_mean_free_paths": {"field along a": -56.1, "field along c": -39.5, "mean": -50.6}, "equal_relaxation_times": {"field along a": -50.5, "field along c": 60.4, "mean": -13.6}}}, "largest_change_of_a_component_with_finer_meshes_and_sheets_in_r²SCAN": {"equal_mean_free_paths": {"1e-10_m3_C": 0.039, "percent_of_the_largest_component": 0.1}, "equal_relaxation_times": {"1e-10_m3_C": 0.064, "percent_of_the_largest_component": 0.2}}}, "copper_calculated_likewise": {"Hall_coefficient_at_295_K_1e-10_m3_C": {"with_the_phonons'_scattering": {"r²SCAN": -0.399, "PBEsol": -0.389, "RPBE": -0.477}, "equal_mean_free_paths": {"r²SCAN": -0.357, "PBEsol": -0.358, "LAK": -0.35, "HSE06": -0.375}, "equal_relaxation_times": {"r²SCAN": -0.452, "PBEsol": -0.453, "LAK": -0.444, "HSE06": -0.472}}, "transverse_magnetoresistance_at_100_T_nm_percent": {"r²SCAN": 0.027, "PBEsol": 0.027, "LAK": 0.027, "HSE06": 0.028}}, "structure_in_r²SCAN": {"conventional_cell": {"lengths_A": [3.4889, 3.4889, 27.1938], "angles_deg": [90.0, 90.0, 120.0]}, "primitive_vectors_A": [[1.7444, 1.0072, 9.0646], [-1.7444, 1.0072, 9.0646], [0.0, -2.0143, 9.0646]], "fractional_sites": [["Sc", 0.1205, 0.1205, 0.1205], ["Sc", 0.8795, 0.8795, 0.8795], ["H", 0.1941, 0.1941, 0.1941], ["H", 0.8059, 0.8059, 0.8059], ["Cl", 0.3946, 0.3946, 0.3946], ["Cl", 0.6054, 0.6054, 0.6054]]}, "notes_on_the_results": {"doubts": ["For a field along at least one axis, the Hall coefficient's sign depends on the scattering.", "In r²SCAN its ρλ differs 190-fold between directions, so a polycrystal's Hall coefficient can lie far from this mean.", "In r²SCAN, PBEsol, LAK and HSE06 it conducts so poorly in some direction that the Hall components with the current or the Hall voltage along it, and so their mean, may be numerically unsure.", "In r²SCAN the Hall tensor's terms change sharply with energy, which our row of energies may not resolve, so at 295 K it may be 10% off or more."]}, "run_times": ["r²SCAN relaxation of the crystal, with a search for lower electronic states, in our DFT code (6 atoms): 88 s on 32 vCPUs (AMD EPYC).", "r²SCAN Fermi sheets at 295 K, with their orbits in a magnetic field, in our DFT code (6 atoms): 33 s on 16 vCPUs (AMD EPYC).", "r²SCAN Fermi sheets at 0 K, with their orbits in a magnetic field, in our DFT code, 2 runs (6 atoms): 18 to 93 s each on 16 vCPUs (AMD EPYC, Intel Xeon).", "PBEsol Fermi sheets at 295 K, with their orbits in a magnetic field, in our DFT code (6 atoms): 41 s on 16 vCPUs (Intel Xeon).", "PBEsol Fermi sheets at 0 K, with their orbits in a magnetic field, in our DFT code (6 atoms): 25 s on 16 vCPUs (Intel Xeon).", "LAK Fermi sheets at 295 K, with their orbits in a magnetic field, in our DFT code (6 atoms): 28 s on 16 vCPUs (AMD EPYC).", "LAK Fermi sheets at 0 K, with their orbits in a magnetic field, in our DFT code (6 atoms): 60 s on 16 vCPUs (Intel Xeon).", "HSE06 Fermi sheets at 295 K, with their orbits in a magnetic field, in our DFT code (6 atoms): 100 s on 16 vCPUs (AMD EPYC).", "HSE06 Fermi sheets at 0 K, with their orbits in a magnetic field, in our DFT code (6 atoms): 121 s on 16 vCPUs (Intel Xeon).", "r²SCAN Fermi sheets at 295 K, for the sum over their triangles, in our DFT code (6 atoms): 46 s on 16 vCPUs (AMD EPYC).", "PBEsol Fermi sheets at 295 K, for the sum over their triangles, in our DFT code (6 atoms): 27 s on 16 vCPUs (AMD EPYC).", "LAK Fermi sheets at 295 K, for the sum over their triangles, in our DFT code (6 atoms): 91 s on 16 vCPUs (Intel Xeon).", "HSE06 Fermi sheets at 295 K, for the sum over their triangles, in our DFT code (6 atoms): 363 s on 16 vCPUs (Intel Xeon).", "r²SCAN Fermi sheets at 0 K, for the sum over their triangles, in our DFT code (6 atoms): 96 s on 16 vCPUs (Intel Xeon)."]}